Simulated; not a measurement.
{"formula": "CsAgCl4", "space_group": "C2/c", "property": "refractive index and optical absorption", "method": {"name": "r²SCAN+rVV10 by independent particles, moved to HSE06's gap, without excitons, local fields, phonons or spin–orbit coupling", "program": "dft", "known_error": "In our tests on 54 crystals with direct gaps over 1.2 eV, it missed the refractive index measured below the gap by 3% on average, while Abbe numbers were about a quarter too high, and absorption near the edge was often only half the measured."}, "notes": ["The onsets share the error of HSE06's gap. In our one test on a compound with trivalent Cu, Ag or Au, the mixed-valent AgO, HSE06's gap was a few tenths of an eV narrower than the measured one, though it often overstates other metals' gaps between d levels.", "Coordinates of k are in the reciprocal axes of the conventional cell.", "The remaining notes are on the crystal's structure and ground state.", "The gap of a halide in r²SCAN+rVV10 is typically 25 to 35% too narrow, by our tests."], "caution": "The crystal's structure or ground state is in some doubt; see the notes after the results.", "structure": {"cell": {"a": 14.212, "b": 6.265, "c": 8.147, "beta": 104.8}, "sites": [["Cs", "4e", 0, 0.1506, 0.25], ["Ag", "4c", 0.25, 0.25, 0], ["Cl", "8f", 0.0893, 0.358, 0.9219], ["Cl", "8f", 0.2044, 0.0525, 0.6265]], "relaxed_in": "r²SCAN+rVV10", "starting_structure": "a calculated one, made by putting other elements into a structure from the Materials Project or the Crystallography Open Database and relaxing it with the learned potential PET-OMat"}, "values": {"refractive_index_at_long_wavelengths": 2.12, "electronic_permittivity": 4.47, "refractive_index_at_589_nm": 2.56, "refractive_index_at_589_nm_by_polarisation": {"along c": 2.21, "along b": 2.52, "perpendicular to the bc plane": 2.91}, "birefringence_at_long_wavelengths": 0.38, "birefringence_at_589_nm": 0.701, "abbe_number": null, "onset_of_direct_absorption_at_1_per_μm_eV": 2.23, "onset_above_band_gap_eV": 0.1, "onset_of_direct_absorption_at_10_per_μm_eV": 2.4, "direct_absorption_at_589_nm_per_μm": 0, "efficiency_of_an_ideal_solar_cell_0.5_μm_thick_by_direct_absorption_percent": 17.1}, "ground_state": {"method": "r²SCAN+rVV10", "program": "dft", "energy_above_hull_meV_per_atom": 55, "magnetic_order": "none"}, "notes_on_the_results": {"notes": ["Every transition is moved up by 0.91 eV, which makes the least direct gap 2.19 eV, as in HSE06. The band gap in HSE06 is 2.13 eV, and without phonons nothing is absorbed between the two.", "The transition across r²SCAN+rVV10's least direct gap, at a point near k = (0.04, 0.54, −0.04), is forbidden or nearly so: its Kane energy 2|p|²/m is under 0.01 eV. The first transition at that point whose mean Kane energy is 1 eV or more lies 2.06 eV higher.", "The polarisations' onsets lie close together: their spread, from where one reaches 1 per μm to where all do, is 0.04 eV.", "Up to 9 eV, the mean ε₂, smoothed by 0.1 eV, has peaks of 6.6 at 2.7 eV, 4.5 at 4.3 eV and 3.7 at 4.8 eV.", "The mean index rises by 0.6049 from 656 to 486 nm, for an Abbe number of 2.6, which doesn't count, since the crystal absorbs at or near those wavelengths.", "Sunlight (AM1.5G) offers 11.8 mA/cm² above the band gap of 2.13 eV, of which a film 500 nm thick on a mirror, with no reflection at its front, absorbs 10.2 by direct transitions. With only the radiative loss of a perfect absorber with that gap, a film's efficiency would be 17.1%.", "In hindsight, the test on AgO probably shows no error of HSE06's.", "The remaining notes are on the crystal's structure and ground state.", "The crystal's relaxation moved far from the starting structure."]}, "run_times": {"this_property": ["HSE06 single point with band energies (12 atoms, 48 k-points, bands at 8 k-points): 74 s on 16 vCPUs (Intel Xeon).", "r²SCAN+rVV10 single point with independent-particle optics (12 atoms, 50 k-points, 118 bands, k·p interpolation between the k-points): 57 s on 4 vCPUs (Intel Xeon).", "r²SCAN+rVV10 single point with independent-particle optics (12 atoms, 50 k-points, 1 k-point for the optics, 20 empty bands): 42 s on 4 vCPUs (Intel Xeon).", "Together these used 26 vCPU-minutes."]}}